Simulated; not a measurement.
{"formula": "Ni3(BO3)2", "space_group": "Pnnm", "property": "the electronic permittivity and Born charges in a chosen functional, on the same structure", "method": {"name": "the electrons' response, starting from the crystal as relaxed in r²SCAN+U (U = 2.4 eV on Ni)", "program": "our DFT code", "settings": {"functional": "pbesol"}, "run_in": "PBEsol", "as_run": ["Our DFT code calculated the response to a field by perturbation theory in PBEsol, on the structure from r²SCAN+U, in its magnetic order and averaged over that order's domains."], "by_quantity": ["birefringence: PBEsol, on the structure from r²SCAN+U, of the electrons alone, at long wavelengths; in size", "electronic permittivity: PBEsol, on the structure from r²SCAN+U", "refractive index: PBEsol, on the structure from r²SCAN+U, of the electrons alone, at long wavelengths"], "in_general": "Perturbation theory in the chosen functional, with no U, gives the electrons' response to a uniform field, with local fields and exchange and correlation. The structure and magnetic order stay the ground state's, so a difference between functionals is the electrons' alone. Against about 20 crystals' measurements, the mean permittivity in PBEsol was typically 10% high, in r²SCAN 4% high and in HSE06 2% off, more at narrow gaps. Our DFT code, or in a repeat VASP, gives the permittivity and the Born charges, and our own scripts impose the crystal's symmetry and the charges' sum rule, and take square roots for the indices."}, "structure": {"cell": {"a": 4.467, "b": 5.408, "c": 8.312}, "sites": [["Ni", "2a", 0, 0, 0], ["Ni", "4f", 0, 0.5, 0.1838], ["B", "4g", 0.4577, 0.254, 0], ["O", "4g", 0.2468, 0.6763, 0], ["O", "8h", 0.2007, 0.702, 0.3598]], "relaxed_in": "r²SCAN+U (U = 2.4 eV on Ni)", "starting_structure": "a measured one from the Crystallography Open Database"}, "values": {"electronic_permittivity_in_PBEsol": 7.31, "refractive_index_in_PBEsol": 2.704, "birefringence_in_PBEsol": 0.189}, "notes_on_the_results": {"notes": ["Our DFT code calculated the response to a field by perturbation theory in PBEsol, on the structure from r²SCAN+U, in its magnetic order and averaged over that order's domains.", "Electronic permittivity ε∞, with the ions held: 7.97 along a, 7.02 along b and 6.94 along c, with a mean of 7.31. Well below the gap and above the vibrations, the mean gives a refractive index of 2.704, and the birefringence is 0.189.", "Born charges in e, as means over directions: Ni1 +1.84 (principal values +1.07, +1.95 and +2.49), Ni2 +2.02 (principal values +1.79, +2.04 and +2.24), B +2.30 (principal values +1.09, +2.17 and +3.62), O1 −1.90 (principal values −2.84, −1.64 and −1.23), O2 −1.67 (principal values −2.08, −1.53 and −1.39)."]}, "run_times": {"this_calculation": ["Our DFT code, PBEsol single point (44 atoms, 24 k-points, spin-polarised): 16 s on 16 vCPUs (AMD EPYC).", "Our DFT code, PBEsol DFPT permittivity and Born charges with their ground state (44 atoms, 24 k-points, 96-point k-mesh for the field's response in a reduced basis, spin-polarised): 6.1 min on 16 vCPUs (AMD EPYC).", "Together these used 1.7 vCPU-hours."]}}